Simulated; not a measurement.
{"formula": "TeI4", "space_group": "P-1", "property": "orbital make-up of the electronic states", "method": {"name": "r²SCAN+rVV10, with Löwdin's projections of the states", "program": "our DFT code", "known_error": "In our tests on 61 crystals, our DFT code and VASP agreed within 0.05 eV on a centre and 1 point on a share nine times in ten, but another choice of orbitals often changes a share by 10 to 60% of itself, and typically moves a centre by 0.1 eV, or by 0.3 for an early metal's d and 0.7 for a metal's p."}, "notes": ["Our DFT code projects the states on free atoms' orbitals, made orthogonal by Löwdin's method, and our own script averages over energy, so counts and shares are approximate.", "A shell's centre is the mean energy of the middle 80% of its filled states, over all its element's atoms, and its marks are the means around their 10% and 90% points. Its count includes its share of the bonds, so a formally empty shell has one too.", "Energies are from the valence-band top, and states are counted down to −17 eV. A shell may have gaps between its marks, so its centre is a mean and needn't be a level. Weight in a distant band can pull a mark far out, and the centre too.", "The shares of the highest filled and the lowest empty state are means over any states that are degenerate with them. Those within 0.3 eV can differ, since a flatter band nearby can outweigh that state.", "The rest of the states lies in shells that aren't named, such as most elements' outer s, or in no orbital, as between the atoms.", "These states are calculated without spin–orbit coupling, which would split I 5p and Te 5p.", "The remaining notes are on the crystal's structure and ground state.", "With spin–orbit coupling a gap in r²SCAN+rVV10 is usually too narrow, so it needn't be nearer the real one than the gap without."], "caution": "The crystal's structure or ground state is in some doubt; see the notes after the results.", "structure": {"cell": {"a": 7.943, "b": 10.787, "c": 10.768, "alpha": 85.7, "beta": 71.47, "gamma": 71.84}, "sites": [["Te", "2i", -0.0013, 0.2173, 0.258], ["Te", "2i", 0.2819, 0.3592, 0.8511], ["I", "2i", 0.1237, 0.481, 0.6382], ["I", "2i", 0.1321, 0.6527, 0.9878], ["I", "2i", 0.1303, 0.1513, 0.4732], ["I", "2i", 0.1369, 0.9701, 0.1453], ["I", "2i", 0.3603, 0.1102, 0.7522], ["I", "2i", 0.3661, 0.7929, 0.619], ["I", "2i", 0.3876, 0.2651, 0.0916], ["I", "2i", 0.3749, 0.6059, 0.2768]], "relaxed_in": "r²SCAN+rVV10", "starting_structure": "a calculated one from the Open Quantum Materials Database"}, "values": {"filled_shells": {"Te 5s": {"electrons_per_atom": 2.0, "centre_eV": -11.54, "lower_mark_eV": -13.7, "upper_mark_eV": -4.5}, "Te 5p": {"electrons_per_atom": 3.3, "centre_eV": null, "lower_mark_eV": null, "upper_mark_eV": -2.9}, "I 5p": {"electrons_per_atom": 5.2, "centre_eV": -1.4, "lower_mark_eV": -4.0, "upper_mark_eV": -0.3}}, "shares_within_0.3_eV_of_the_valence_band_top_percent": {"I 5p": 96, "Te 5s": 2, "Te 5p": 1, "the rest": 1}, "shares_within_0.3_eV_of_the_conduction_band_bottom_percent": {"I 5p": 50, "Te 5p": 44, "Te 5s": 1, "the rest": 6}, "shares_of_the_highest_filled_state_percent": {"I 5p": 94, "Te 5s": 4, "Te 5p": 1, "the rest": 1}, "shares_of_the_lowest_empty_state_percent": {"I 5p": 48, "Te 5p": 45, "Te 5s": 1, "the rest": 6}}, "ground_state": {"method": "r²SCAN+rVV10", "program": "our DFT code", "energy_above_hull_meV_per_atom": 0, "magnetic_order": "none"}, "notes_on_the_results": {"notes": ["Part of Te 5p lies far down, among the s bands, which pull its lower mark down to −9.2 eV, and can pull its centre too, which comes out at −4.29 eV, so neither is given as a value.", "The remaining notes are on the crystal's structure and ground state.", "The ground state's band edges weren't searched for again with spin–orbit coupling, so its gap with that may be too wide.", "In our tests on crystals of molecules, so narrow a gap in r²SCAN+rVV10 was typically 25 to 40% narrower than HSE06's, which may itself be too narrow."]}, "run_times": {"this_property": ["Our DFT code, r²SCAN+rVV10 single point with density of states (20 atoms, 36 k-points, 288-point k-mesh for the density of states): 4.9 min on 16 vCPUs (Intel Xeon)."]}}